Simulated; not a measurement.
{"step": "C2H4* → CH2CH* + H*", "face": "Al₃Ti(110)", "about": "Part of a network of reactions for the thermal atomic layer deposition of Al3Ti on itself. The slab was cut from the crystal at rev-vdW-DF2's lattice (a = 3.833, c = 8.610 Å), and is 8.1 Å thick, with its lowest 57% of atoms held and Al outermost. In rev-vdW-DF2 it had the lowest surface energy of 23 endings of 9 low-index faces that aren't polar, each in its smallest cell, at chemical potentials midway between those of the film's equilibria with its two neighbouring solids. In rev-vdW-DF2's tests of this slab with Cl, CO and an adatom, a finer k-mesh than the energies' moved an energy of adsorption by up to 0.03 eV (1.9%), a wider cell (where the site was the same) by 0.007 eV (0.5%), and more held layers by 0.07 eV (4.5%), where the percentages are of those energies' mean size.", "method": "Plane-wave PAW DFT in our DFT code. rev-vdW-DF2 made the structures and vibrations, from starts that learned potentials proposed, and r²SCAN+rVV10, optB88-vdW and RPBE are single points on those structures. optB88-vdW is close kin to rev-vdW-DF2, so their agreement shows little, and RPBE has no dispersion, so it binds large fragments too weakly. A star marks what is adsorbed. Each fragment is alone in its cell on a clean face, where a film that grows is crowded and rough. Energies are electronic, with no zero-point energy unless they say so. The slab is Al66Ti18, with its lowest 48 atoms held, in a cell of 1.40 nm² by 25 Å, with a dipole correction. Its k-mesh is 2×2 shifted for structures and 3×3 shifted for energies, which are extrapolated from a Gaussian smearing of 0.2 eV. Each energy had a search for lower electronic states. rev-vdW-DF2's also tested for a magnet, and the other methods have spin only where it found one. Wavenumbers are with the slab held still, so by the reduced mass the stretch of a bond to one of its atoms is too low, by up to about half where that atom is much the lighter. Reactants and products are each at their lowest found, and apart, from runs that aren't among those timed here. Free molecules and solids were relaxed in rev-vdW-DF2 too, in cells and meshes of their own, and each method has one cutoff for them and the slab. Atoms count as bonded within 1.22 times the sum of their covalent radii plus 0.1 Å, and hollows of different stacking aren't told apart.", "search": "The learned potential PET-MAD began 18 scans and 40 guesses with the bonds half made, and refined the lowest, which it also tried at 24 other places. Another learned potential climbed from 32 copies of the lowest tops. DFT tried 4 of the lowest paths, and a lower one may exist. Moves between sites and conformers are taken to be faster than the step. One calculator jumped between all these structures, which is the likely cause of any warning on its trajectory's energy.", "known_errors": ["Against 15 barriers of small molecules on Ru, Rh, Ir and NiAl, derived from measurements (three are those of functionals that match molecular beams, one of them RPBE), the mean absolute error was 0.41 eV (46% of the mean size) in rev-vdW-DF2, 0.50 (55%) in r²SCAN+rVV10, 0.35 (39%) in optB88-vdW and 0.16 (18%) in RPBE. On average rev-vdW-DF2 put the 7 from the gas 0.56 eV (77%) too low, the 5 splittings on the surface 0.29 eV (31%) too low and the 3 recombinations 0.28 eV (22%) too high. In rev-vdW-DF2, 29 differences between them of over 0.2 eV (0.87 on average) were 58% off, and 86% had the right sign. So rev-vdW-DF2 missed our pass mark (0.2 eV and 25%, with differences under 50% off and 85% right in sign). RPBE met it. Trends between faces are barely tested. No measured case had a halogen, a precursor or a large ligand, or was on Mo or a silicide.", "A random 162 steps were searched again on PET-MAD alone, about three times as hard and from another seed. In rev-vdW-DF2 its top was over 0.1 eV lower (about 14% of a typical barrier) in 24, and that much higher in 11. Only 10 of the lower ones were converged saddles that lead to the products, and those were at most 0.5 eV lower.", "As a test of the program alone, VASP made r²SCAN+rVV10 single points on the same structures for 1099 steps of smaller fragments without spin. Its barriers differed from our DFT code's by a mean 0.004 eV (0.6% of their mean size), and by at most 0.03."], "outcome": "The top is a saddle that was converged on DFT's forces, with a negative curvature along its mode. DFT relaxations from its two sides gave the structures before and after it. Those could stop at 0.05 eV/Å, so either may be a shelf and no true minimum.", "top_above_the_reactants_eV": {"rev-vdW-DF2": 0.86, "r²SCAN+rVV10": 0.86, "optB88-vdW": 0.88, "RPBE": 0.84, "range": "0.04 eV, 5% of their mean size (0.02 eV without RPBE)"}, "top_above_the_free_molecule_eV": {"rev-vdW-DF2": 0.38, "r²SCAN+rVV10": 0.34, "optB88-vdW": 0.38, "RPBE": 1.01, "range": "0.67 eV, 127% of their mean size (0.04 eV without RPBE)", "signs": "agree"}, "reaction_energy_eV": {"rev-vdW-DF2": 0.11, "r²SCAN+rVV10": 0.08, "optB88-vdW": 0.17, "RPBE": 0.34, "range": "0.26 eV, 149% of their mean size (0.09 eV without RPBE)", "signs": "agree"}, "rates": {"about": "By transition-state theory, at kT/h over the highest in free energy of the top and the two sides, with no tunnelling, diffusion or count of equivalent paths. Where two fragments meet, a constant is per site, and is to be multiplied by both coverages. The adsorbate's atoms vibrate harmonically on a rigid slab, with imaginary modes and those under 50 cm⁻¹ raised to that, which understates the entropy of what is loosely bound.", "°C": [200, 300, 400], "forward": {"rev-vdW-DF2_zero_point_change_to_the_top_eV": -0.15, "rev-vdW-DF2_prefactor_over_the_top_at_300_°C_per_s": "8.4e+12", "log10_rate_constant_per_s": {"rev-vdW-DF2": [5.3, 6.7, 7.7], "r²SCAN+rVV10": [5.2, 6.6, 7.6], "optB88-vdW": [5.0, 6.4, 7.5], "RPBE": [5.5, 6.8, 7.8], "range": [0.5, 0.4, 0.3], "range_without_RPBE": [0.3, 0.3, 0.2]}}, "backward": {"rev-vdW-DF2_zero_point_change_to_the_top_eV": -0.01, "rev-vdW-DF2_prefactor_over_the_top_at_300_°C_per_s": "1.3e+13", "log10_rate_constant_per_s": {"rev-vdW-DF2": [5.1, 6.6, 7.6], "r²SCAN+rVV10": [4.8, 6.3, 7.3], "optB88-vdW": [5.5, 6.9, 7.8], "RPBE": [7.8, 8.8, 9.5], "range": [3.0, 2.5, 2.2], "range_without_RPBE": [0.7, 0.6, 0.5]}}, "from_the_gas": {"about": "Of an ideal gas that is trapped at every collision, and then either leaves or takes this step, on 15 sites a nm².", "collisions_per_site_and_s_at_10_Pa": [15000.0, 14000.0, 13000.0], "log10_chance_per_collision": {"rev-vdW-DF2": [-6.7, -6.2, -5.7], "r²SCAN+rVV10": [-6.4, -5.9, -5.5], "optB88-vdW": [-6.8, -6.2, -5.8], "RPBE": [-13.4, -11.7, -10.4], "range": [7.0, 5.8, 4.9], "range_without_RPBE": [0.4, 0.3, 0.3]}}}, "in_rev-vdW-DF2": {"apart": {"C2H4*": "C to 1 Al (×2)", "CH2CH*": "C to 2 Al and 1 Ti; C to 1 Al and 1 Ti", "H*": "H to 2 Al and 1 Ti"}, "along_the_path": {"before": {"eV_against_the_top_on_the_structures_mesh": -0.84, "parting_C4–H6_Å": 1.13, "bonded": "C to 1 Al (×2)"}, "top": {"eV_against_the_top_on_the_structures_mesh": 0.0, "parting_C4–H6_Å": 1.54, "bonded": "C to 1 Al; C to 2 Al; H to 1 Al and 1 Ti"}, "after": {"eV_against_the_top_on_the_structures_mesh": -0.59, "parting_C4–H6_Å": 2.74, "bonded": "C to 1 Al; C to 2 Al; H to 2 Al and 1 Ti"}}, "at_the_top": {"bonds_to_the_slab_Å": {"C1–Al(s)": [2.08], "C4–Al(s)": [1.99, 2.41], "H6–Ti(s)": [1.92], "H6–Al(s)": [1.99]}, "own_bonds_Å": {"C1–H2": 1.1, "C1–H3": 1.1, "C1–C4": 1.44, "C4–H5": 1.1}, "bader_charge_e": -1.53, "bader_charges_e": {"C1": -0.5, "H2": 0.02, "H3": 0.02, "C4": -0.69, "H5": 0.04, "H6": -0.43}, "work_function_eV": {"clean": 4.3, "with_it": 4.2}, "d_band_centre_of_the_bonded_atoms_when_clean_eV": 1.23, "largest_move_of_a_slab_atom_Å": 0.24, "wavenumbers_cm-1": "695i 146 221 247 448 463 516 665 823 934 997 1121 1189 1310 1416 2974 2981 3051", "structure_Å": "C1 0.00 0.00 2.09; H2 0.64 0.40 2.89; H3 -0.12 -1.09 2.11; C4 -1.12 0.77 1.62; H5 -1.37 1.70 2.15; H6 -0.61 1.67 0.48; Al(s) 0.71 0.21 0.15; Al(s) -2.31 0.15 0.14; Ti(s) -0.77 2.41 -1.29"}}, "notes": ["In RPBE the reactant lies above the free molecule at this structure, so that method's rates here mean little.", "No barrier was sought between the gas and its adsorbed state."], "run_times": ["a search for a fragment's poses with the learned potential PET-MAD (90 atoms): 202 s on 16 vCPUs (Intel Xeon).", "a search for a step's saddles with the learned potential PET-MAD (90 atoms): 840 s on 16 vCPUs (Intel Xeon).", "rev-vdW-DF2 search for a saddle and its ends in our DFT code, with the learned potential PET-MAD choosing the steps, 2 runs (90 atoms): 292 to 556 s each on 16 vCPUs (AMD EPYC).", "rev-vdW-DF2 relaxation of a slab in our DFT code (84 atoms): 22 s on 16 vCPUs (AMD EPYC).", "rev-vdW-DF2 single point on a slab in our DFT code, with a search for lower electronic states, 3 runs (84 to 90 atoms): 16 to 343 s each on 16 vCPUs (AMD EPYC, Intel Xeon).", "r²SCAN+rVV10 single point on a slab in our DFT code, with a search for lower electronic states, 2 runs (84 to 90 atoms): 87 to 169 s each on 16 vCPUs (AMD EPYC, Intel Xeon).", "optB88-vdW single point on a slab in our DFT code, with a search for lower electronic states, 2 runs (84 to 90 atoms): 23 to 54 s each on 16 vCPUs (AMD EPYC).", "RPBE single point on a slab in our DFT code, with a search for lower electronic states, 2 runs (84 to 90 atoms): 21 to 31 s each on 16 vCPUs (AMD EPYC).", "searches for saddles and their ends with a learned potential, and not DFT (90 atoms): 28 s on one shared H100.", "rev-vdW-DF2 force constants of an adsorbate by finite differences in our DFT code (90 atoms): 590 s on 16 vCPUs (Intel Xeon)."]}